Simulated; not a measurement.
{"series": "Responses to fields and strains: ZrO2 with 2 Y on cation sites and 1 anion vacancy, in a cell of 32 formula units, as a (001) film", "what_changes": "the strain", "about": "These values are gathered from the members' own records, and the series may have further members that aren't given here. A pair of members is compared in the methods that have both. The methods disagree on it if two put it in opposite orders, each by more than any stated margin, and it's otherwise too close to tell if one is within that margin. Signs are counted likewise. A percentage is null where the mean size is within the margin. Agreement between methods doesn't show that they're right.", "quantities": [{"quantity": "the polar phase's static permittivity normal to the film", "methods_and_checks": ["DFT, for one domain at 0 K, from structures that the learned potential PET-MAD proposed. Each functional has its own relaxations. Against measurements, the static permittivity of stress-free cells in r²SCAN+rVV10 had errors of −31 to +145% (8 values) in HfO2 and its alloys and −11 to +27% (6 values) in ZrO2 and its alloys."], "members": [{"member": "-3%", "r²SCAN+rVV10": 28.4, "r²SCAN": 28.6, "PBEsol": 29.5, "LDA": 30.1}, {"member": "-2%", "r²SCAN+rVV10": 28.0, "r²SCAN": 28.4, "PBEsol": 29.0, "LDA": 28.8}, {"member": "-1%", "r²SCAN+rVV10": 27.9, "r²SCAN": 28.5, "PBEsol": 28.7, "LDA": 28.0}, {"member": "0%", "r²SCAN+rVV10": 28.2, "r²SCAN": 28.9, "PBEsol": 28.9, "LDA": 27.6}, {"member": "1%", "r²SCAN+rVV10": 28.8, "r²SCAN": 29.8, "PBEsol": 29.5, "LDA": 27.6}, {"member": "2%", "r²SCAN+rVV10": 29.9, "r²SCAN": 31.2, "PBEsol": 30.6, "LDA": 28.2}, {"member": "3%", "r²SCAN+rVV10": 31.7, "PBEsol": 32.6, "LDA": 29.4}], "agreement": {"margin": 0.3, "all methods": {"on_each_member's_sign": {"agree": 7, "disagree": 0}, "on_each_pair's_order": {"agree": 7, "disagree": 8, "too_close_to_tell": 6}}, "PBEsol against r²SCAN+rVV10": {"on_each_member's_sign": {"agree": 7, "disagree": 0}, "on_each_pair's_order": {"agree": 16, "disagree": 0, "too_close_to_tell": 5}, "mean_difference": 0.843, "mean_absolute_difference_as_percent_of_the_mean_size": 2.9, "mean_absolute_difference_in_changes_between_members_as_percent_of_their_mean_size": 12.7}, "LDA against r²SCAN+rVV10": {"on_each_member's_sign": {"agree": 7, "disagree": 0}, "on_each_pair's_order": {"agree": 9, "disagree": 6, "too_close_to_tell": 6}, "mean_difference": -0.457, "mean_absolute_difference_as_percent_of_the_mean_size": 4.1, "mean_absolute_difference_in_changes_between_members_as_percent_of_their_mean_size": 115.8}, "r²SCAN against r²SCAN+rVV10": {"on_each_member's_sign": {"agree": 6, "disagree": 0}, "on_each_pair's_order": {"agree": 9, "disagree": 0, "too_close_to_tell": 6}, "mean_difference": 0.7, "mean_absolute_difference_as_percent_of_the_mean_size": 2.5, "mean_absolute_difference_in_changes_between_members_as_percent_of_their_mean_size": 58.7}}}, {"quantity": "the polar phase's e33, in C/m²", "methods_and_checks": ["DFT, for one domain at 0 K, from structures that the learned potential PET-MAD proposed. Each functional has its own relaxations. Signs are for an axis along the polarisation, as counted from the fluorite structure. This quantity wasn't checked against measurements in HfO2 or ZrO2."], "members": [{"member": "-3%", "r²SCAN+rVV10": -0.64, "r²SCAN": -0.34, "PBEsol": -0.5, "LDA": -0.87}, {"member": "-2%", "r²SCAN+rVV10": -0.95, "r²SCAN": -0.68, "PBEsol": -0.82, "LDA": -1.14}, {"member": "-1%", "r²SCAN+rVV10": -1.23, "r²SCAN": -0.99, "PBEsol": -1.11, "LDA": -1.39}, {"member": "0%", "r²SCAN+rVV10": -1.51, "r²SCAN": -1.3, "PBEsol": -1.39, "LDA": -1.63}, {"member": "1%", "r²SCAN+rVV10": -1.79, "r²SCAN": -1.62, "PBEsol": -1.67, "LDA": -1.87}, {"member": "2%", "r²SCAN+rVV10": -2.08, "r²SCAN": -1.97, "PBEsol": -1.98, "LDA": -2.13}, {"member": "3%", "r²SCAN+rVV10": -2.42, "PBEsol": -2.35, "LDA": -2.41}], "agreement": {"margin": 0.015, "all methods": {"on_each_member's_sign": {"agree": 7, "disagree": 0}, "on_each_pair's_order": {"agree": 21, "disagree": 0}}, "PBEsol against r²SCAN+rVV10": {"on_each_member's_sign": {"agree": 7, "disagree": 0}, "on_each_pair's_order": {"agree": 21, "disagree": 0}, "mean_difference": 0.114, "mean_absolute_difference_as_percent_of_the_mean_size": 7.5, "mean_absolute_difference_in_changes_between_members_as_percent_of_their_mean_size": 3.3}, "LDA against r²SCAN+rVV10": {"on_each_member's_sign": {"agree": 7, "disagree": 0}, "on_each_pair's_order": {"agree": 21, "disagree": 0}, "mean_difference": -0.117, "mean_absolute_difference_as_percent_of_the_mean_size": 7.9, "mean_absolute_difference_in_changes_between_members_as_percent_of_their_mean_size": 13.2}, "r²SCAN against r²SCAN+rVV10": {"on_each_member's_sign": {"agree": 6, "disagree": 0}, "on_each_pair's_order": {"agree": 15, "disagree": 0}, "mean_difference": 0.217, "mean_absolute_difference_as_percent_of_the_mean_size": 15.9, "mean_absolute_difference_in_changes_between_members_as_percent_of_their_mean_size": 12.8}}}, {"quantity": "the polar phase's d33 with its plane clamped, in pm/V", "methods_and_checks": ["DFT, for one domain at 0 K, from structures that the learned potential PET-MAD proposed. Each functional has its own relaxations. Signs are for an axis along the polarisation, as counted from the fluorite structure. This quantity wasn't checked against measurements in HfO2 or ZrO2."], "members": [{"member": "-3%", "r²SCAN+rVV10": -1.58, "r²SCAN": -0.84, "PBEsol": -1.27, "LDA": -2.08}, {"member": "-2%", "r²SCAN+rVV10": -2.39, "r²SCAN": -1.7, "PBEsol": -2.12, "LDA": -2.81}, {"member": "-1%", "r²SCAN+rVV10": -3.22, "r²SCAN": -2.57, "PBEsol": -2.98, "LDA": -3.56}, {"member": "0%", "r²SCAN+rVV10": -4.1, "r²SCAN": -3.5, "PBEsol": -3.89, "LDA": -4.4}, {"member": "1%", "r²SCAN+rVV10": -5.09, "r²SCAN": -4.55, "PBEsol": -4.9, "LDA": -5.32}, {"member": "2%", "r²SCAN+rVV10": -6.21, "r²SCAN": -5.86, "PBEsol": -6.1, "LDA": -6.39}, {"member": "3%", "note": "Its own record lists a doubt. The polar phase's softest strain has a modulus of 35 GPa in r²SCAN+rVV10, 32 GPa in PBEsol and 52 GPa in LDA, so the constants d that involve it are uncertain.", "r²SCAN+rVV10": -7.89, "PBEsol": -7.99, "LDA": -7.64}], "agreement": {"margin": 0.05, "all methods": {"on_each_member's_sign": {"agree": 7, "disagree": 0}, "on_each_pair's_order": {"agree": 21, "disagree": 0}}, "PBEsol against r²SCAN+rVV10": {"on_each_member's_sign": {"agree": 7, "disagree": 0}, "on_each_pair's_order": {"agree": 21, "disagree": 0}, "mean_difference": 0.176, "mean_absolute_difference_as_percent_of_the_mean_size": 4.7, "mean_absolute_difference_in_changes_between_members_as_percent_of_their_mean_size": 5.6}, "LDA against r²SCAN+rVV10": {"on_each_member's_sign": {"agree": 7, "disagree": 0}, "on_each_pair's_order": {"agree": 21, "disagree": 0}, "mean_difference": -0.246, "mean_absolute_difference_as_percent_of_the_mean_size": 7.3, "mean_absolute_difference_in_changes_between_members_as_percent_of_their_mean_size": 10.0}, "r²SCAN against r²SCAN+rVV10": {"on_each_member's_sign": {"agree": 6, "disagree": 0}, "on_each_pair's_order": {"agree": 15, "disagree": 0}, "mean_difference": 0.595, "mean_absolute_difference_as_percent_of_the_mean_size": 15.8, "mean_absolute_difference_in_changes_between_members_as_percent_of_their_mean_size": 7.6}}}, {"quantity": "the monoclinic phase's static permittivity normal to the film, with its long axis (when stress-free) along the film's normal and its twofold axis in the film's plane", "methods_and_checks": ["DFT, for one domain at 0 K, from structures that the learned potential PET-MAD proposed. Each functional has its own relaxations. Against measurements, the static permittivity of stress-free cells in r²SCAN+rVV10 had errors of −31 to +145% (8 values) in HfO2 and its alloys and −11 to +27% (6 values) in ZrO2 and its alloys."], "members": [{"member": "-3%", "note": "In LDA the monoclinic cell lies 25% of the way from the pure phase to the tetragonal phase, so its permittivity can be far from an undistorted one's.", "r²SCAN+rVV10": 16.1, "r²SCAN": 16.2, "PBEsol": 16.5, "LDA": 16.2}, {"member": "-2%", "r²SCAN+rVV10": 16.0, "r²SCAN": 16.3, "PBEsol": 16.6, "LDA": 15.7}, {"member": "-1%", "r²SCAN+rVV10": 16.2, "r²SCAN": 16.5, "PBEsol": 16.8, "LDA": 15.9}, {"member": "0%", "r²SCAN+rVV10": 16.4, "r²SCAN": 16.9, "PBEsol": 17.1, "LDA": 16.1}, {"member": "1%", "r²SCAN+rVV10": 16.8, "r²SCAN": 17.3, "PBEsol": 17.5, "LDA": 16.4}], "agreement": {"margin": 0.2, "all methods": {"on_each_member's_sign": {"agree": 5, "disagree": 0}, "on_each_pair's_order": {"agree": 4, "disagree": 1, "too_close_to_tell": 5}}, "r²SCAN against r²SCAN+rVV10": {"on_each_member's_sign": {"agree": 5, "disagree": 0}, "on_each_pair's_order": {"agree": 6, "disagree": 0, "too_close_to_tell": 4}, "mean_difference": 0.34, "mean_absolute_difference_as_percent_of_the_mean_size": 2.1, "mean_absolute_difference_in_changes_between_members_as_percent_of_their_mean_size": 52.6}, "PBEsol against r²SCAN+rVV10": {"on_each_member's_sign": {"agree": 5, "disagree": 0}, "on_each_pair's_order": {"agree": 6, "disagree": 0, "too_close_to_tell": 4}, "mean_difference": 0.6, "mean_absolute_difference_as_percent_of_the_mean_size": 3.7, "mean_absolute_difference_in_changes_between_members_as_percent_of_their_mean_size": 36.8}, "LDA against r²SCAN+rVV10": {"on_each_member's_sign": {"agree": 5, "disagree": 0}, "on_each_pair's_order": {"agree": 4, "disagree": 0, "too_close_to_tell": 6}, "mean_difference": -0.24, "mean_absolute_difference_as_percent_of_the_mean_size": 1.7, "mean_absolute_difference_in_changes_between_members_as_percent_of_their_mean_size": 52.6}}}, {"quantity": "the tetragonal phase's static permittivity normal to the film, with its fourfold axis in the film's plane", "methods_and_checks": ["DFT, for one domain at 0 K, from structures that the learned potential PET-MAD proposed. Each functional has its own relaxations. Against measurements, the static permittivity of stress-free cells in r²SCAN+rVV10 had errors of −31 to +145% (8 values) in HfO2 and its alloys and −11 to +27% (6 values) in ZrO2 and its alloys."], "members": [{"member": "-2%", "r²SCAN+rVV10": 43.3, "r²SCAN": 48.6, "PBEsol": 45.8, "LDA": 37.7}, {"member": "-1%", "r²SCAN+rVV10": 50.4, "r²SCAN": 57.7, "PBEsol": 54.1, "LDA": 43.6}, {"member": "0%", "r²SCAN+rVV10": 59.4, "r²SCAN": 70.3, "PBEsol": 64.3, "LDA": 50.2}, {"member": "1%", "note": "In r²SCAN the tetragonal cell has distorted with the cell's own period, and only 23% of the Hf and Zr that could have eight bonds keep them. That can halve its permittivity. The other methods are in a less distorted form.", "r²SCAN+rVV10": 73.3, "r²SCAN": 44.0, "PBEsol": 80.5, "LDA": 58.9}, {"member": "2%", "note": "In every method the tetragonal cell has distorted with the cell's own period, and only 8 to 23% of the Hf and Zr that could have eight bonds keep them. That can halve its permittivity.", "r²SCAN+rVV10": 34.8, "r²SCAN": 32.5, "PBEsol": 32.7, "LDA": 36.5}], "agreement": {"margin": 0.5, "all methods": {"on_each_member's_sign": {"agree": 5, "disagree": 0}, "on_each_pair's_order": {"agree": 7, "disagree": 3}}, "r²SCAN against r²SCAN+rVV10": {"on_each_member's_sign": {"agree": 5, "disagree": 0}, "on_each_pair's_order": {"agree": 7, "disagree": 3}, "mean_difference": -1.62, "mean_absolute_difference_as_percent_of_the_mean_size": 21.1, "mean_absolute_difference_in_changes_between_members_as_percent_of_their_mean_size": 96.7}, "PBEsol against r²SCAN+rVV10": {"on_each_member's_sign": {"agree": 5, "disagree": 0}, "on_each_pair's_order": {"agree": 10, "disagree": 0}, "mean_difference": 3.24, "mean_absolute_difference_as_percent_of_the_mean_size": 7.8, "mean_absolute_difference_in_changes_between_members_as_percent_of_their_mean_size": 22.6}, "LDA against r²SCAN+rVV10": {"on_each_member's_sign": {"agree": 5, "disagree": 0}, "on_each_pair's_order": {"agree": 10, "disagree": 0}, "mean_difference": -6.86, "mean_absolute_difference_as_percent_of_the_mean_size": 14.4, "mean_absolute_difference_in_changes_between_members_as_percent_of_their_mean_size": 38.5}}}, {"quantity": "the monoclinic phase's static permittivity normal to the film, with its long axis (when stress-free) in the film's plane and its twofold axis in the film's plane", "methods_and_checks": ["DFT, for one domain at 0 K, from structures that the learned potential PET-MAD proposed. Each functional has its own relaxations. Against measurements, the static permittivity of stress-free cells in r²SCAN+rVV10 had errors of −31 to +145% (8 values) in HfO2 and its alloys and −11 to +27% (6 values) in ZrO2 and its alloys."], "members": [{"member": "2%", "r²SCAN+rVV10": 21.5, "r²SCAN": 21.9, "PBEsol": 22.5, "LDA": 21.2}, {"member": "3%", "r²SCAN+rVV10": 21.4, "r²SCAN": 21.9, "PBEsol": 22.4, "LDA": 21.2}], "agreement": {"margin": 0.2, "all methods": {"on_each_member's_sign": {"agree": 2, "disagree": 0}, "on_each_pair's_order": {"agree": 0, "disagree": 0, "too_close_to_tell": 1}}, "r²SCAN against r²SCAN+rVV10": {"on_each_member's_sign": {"agree": 2, "disagree": 0}, "on_each_pair's_order": {"agree": 0, "disagree": 0, "too_close_to_tell": 1}, "mean_difference": 0.45, "mean_absolute_difference_as_percent_of_the_mean_size": 2.1, "mean_absolute_difference_in_changes_between_members_as_percent_of_their_mean_size": null}, "PBEsol against r²SCAN+rVV10": {"on_each_member's_sign": {"agree": 2, "disagree": 0}, "on_each_pair's_order": {"agree": 0, "disagree": 0, "too_close_to_tell": 1}, "mean_difference": 1.0, "mean_absolute_difference_as_percent_of_the_mean_size": 4.7, "mean_absolute_difference_in_changes_between_members_as_percent_of_their_mean_size": null}, "LDA against r²SCAN+rVV10": {"on_each_member's_sign": {"agree": 2, "disagree": 0}, "on_each_pair's_order": {"agree": 0, "disagree": 0, "too_close_to_tell": 1}, "mean_difference": -0.25, "mean_absolute_difference_as_percent_of_the_mean_size": 1.2, "mean_absolute_difference_in_changes_between_members_as_percent_of_their_mean_size": null}}}]}